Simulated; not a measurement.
{"formula": "C14H12N2S4", "space_group": "P2_1/c", "property": "refractive index and optical absorption", "method": {"name": "r²SCAN+rVV10 by independent particles, moved to HSE06's gap, without excitons, local fields, phonons or spin–orbit coupling", "program": "dft", "known_error": "In our tests on three crystals of molecules or rare-gas atoms the refractive index was 6 to 9% too high, partly because their relaxed cells are denser than the measured ones."}, "notes": ["Local fields, which are strong in a molecule or a molecular ion, would lower the index most along its bonds, and can halve the birefringence.", "The onsets rest on HSE06's gap, which is too narrow in such crystals, and leave out excitons, which lower a real edge and so take back much of that error, or reverse it. In our two tests, that gap lay 0.3 and 0.4 eV above the measured edge of absorption.", "Coordinates of k are in the reciprocal axes of the conventional cell.", "The remaining notes are on the crystal's structure and ground state.", "In a crystal of molecules, the gap in r²SCAN+rVV10 was typically 35 to 45% narrower than by G₀W₀ in our tests."], "values": {"refractive_index_at_long_wavelengths": 1.89, "electronic_permittivity": 3.59, "refractive_index_at_589_nm": 1.95, "refractive_index_at_589_nm_by_polarisation": {"at 16° from c": 1.73, "along b": 2.03, "at 15° from a": 2.08}, "birefringence_at_long_wavelengths": 0.293, "birefringence_at_589_nm": 0.345, "abbe_number": 20, "onset_of_direct_absorption_at_1_per_μm_eV": 4.14, "onset_above_band_gap_eV": 0.0, "onset_of_direct_absorption_at_10_per_μm_eV": 4.18, "direct_absorption_at_589_nm_per_μm": 0, "efficiency_of_an_ideal_solar_cell_0.5_μm_thick_by_direct_absorption_percent": 0.0}, "structure": {"cell": {"a": 6.222, "b": 15.354, "c": 7.411, "beta": 91.26}, "sites": [["C", "4e", 0.01, 0.0522, 0.3473], ["C", "4e", 0.1631, 0.0036, 0.6308], ["C", "4e", 0.1749, 0.0562, 0.4777], ["C", "4e", 0.1874, 0.6438, 0.6322], ["C", "4e", 0.34, 0.587, 0.5751], ["C", "4e", 0.358, 0.1184, 0.4554], ["C", "4e", 0.4767, 0.2084, 0.9595], ["H", "4e", 0.0175, 0.0929, 0.2278], ["H", "4e", 0.0279, 0.6304, 0.6794], ["H", "4e", 0.2893, 0.0072, 0.734], ["H", "4e", 0.3213, 0.5168, 0.5688], ["H", "4e", 0.408, 0.1208, 0.3149], ["H", "4e", 0.495, 0.1018, 0.5435], ["N", "4e", 0.4702, 0.1235, 0.9776], ["S", "4e", 0.2609, 0.2265, 0.5162], ["S", "4e", 0.2826, 0.7516, 0.1206]], "relaxed_in": "r²SCAN+rVV10", "starting_structure": "a measured one from the Crystallography Open Database"}, "ground_state": {"method": "r²SCAN+rVV10", "program": "dft", "energy_above_hull_meV_per_atom": 222, "magnetic_order": "none"}, "notes_on_the_results": {"notes": ["Every transition is moved up by 0.79 eV, which makes the least direct gap 4.14 eV, as in HSE06. That is also its band gap.", "The transition across r²SCAN+rVV10's least direct gap, at a point near k = (0.17, 0, −0.01), is weak: its Kane energy 2|p|²/m is 0.31 eV, as a mean over polarisations. The first transition at that point whose mean Kane energy is 1 eV or more lies 1.35 eV higher. But absorption is strong just above that gap, so the transition across the least direct gap doesn't describe the edge.", "Some polarisation reaches 1 per μm at 4.14 eV, and at 4.26 eV all of them do, a spread of 0.12 eV. The first polarisation lies at 23° from a and the last at 25° from c, 89° apart.", "Up to 11 eV, the mean ε₂, smoothed by 0.1 eV, has peaks of 3.2 at 4.4 eV, 4.6 at 5.5 eV, 4.2 at 6.2 eV and 3.4 at 10.1 eV.", "The remaining notes are on the crystal's structure and ground state.", "Its volume ends 6% smaller than in the measured structure from which it began. The calculation leaves out thermal and zero-point expansion."]}, "run_times": {"this_property": ["HSE06 single point with band energies (64 atoms, 8 k-points, bands at 7 k-points): 67 s on 32 vCPUs (Intel Xeon).", "r²SCAN+rVV10 single point with independent-particle optics (64 atoms, 24 k-points, 12-point k-mesh for the optics, 266 bands, k·p interpolation between the k-points): 1.7 min on 16 vCPUs (Intel Xeon).", "r²SCAN+rVV10 single point with independent-particle optics (64 atoms, 24 k-points, 1 k-point for the optics, 92 empty bands): 43 s on 16 vCPUs (Intel Xeon).", "Together these used 74 vCPU-minutes."]}}